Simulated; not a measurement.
{"formula": "Ca2Ni3PdSn4", "space_group": "P-4m2", "property": "relaxed structure and formation energy", "method": {"name": "r²SCAN", "program": "dft", "known_error": "On alloys and other crystals with few anions or none in our tests, it missed measured formation enthalpies by 0.05 eV per atom and volumes by 1.5% on average. Its competing phases and elements may have used any of our builds. Put on one zero, their energies agreed within 0.13 meV per atom in nine of ten, but about one magnetic run in fifty ended in another state."}, "notes": ["A learned potential took the relaxation's first steps, and DFT finished it. No distortion of lower symmetry was looked for, except any that an order of spins or orbitals brings, so the crystal may be unstable against one.", "The values with spin–orbit coupling rest on a further run, with no atom moved. All the others leave it out.", "The hull is built from a list of measured and predicted phases of these elements, in the same method. Most of those were relaxed by a learned potential and then loosely by DFT, which in a few left the potential's cell as it was.", "In our tests the cohesive energies of 22 transition metals missed by 0.4 eV per atom on average, and a compound carries its elements' errors in proportion.", "The states at the Fermi level are averaged over about 0.1 eV.", "A label such as Ni1 counts that element's sites, in the structure's order.", "Our list of phases has no other structure of this formula, so none was compared.", "r²SCAN puts grey tin, the reference for Sn, about 0.1 eV per atom too far below white tin, the metal (against the real difference in Mehl et al., arXiv:2010.07168). So a metal's formation energy can be about 0.1 eV too high for each Sn atom, as our fit to measured intermetallics also finds, with a wide scatter. That changes its energy above the hull only where elemental Sn is a competing phase."], "values": {"formation_energy_eV_per_atom": -0.466, "energy_above_hull_meV_per_atom": 46, "cohesive_energy_eV_per_atom": 3.99, "band_gap_eV": 0.0, "states_at_fermi_level_per_eV_per_atom": 0.5, "unenhanced_sommerfeld_coefficient_mJ_per_K2_per_mol_of_atoms": 1.18, "density_g_per_cm3": 6.86, "volume_Å3_per_atom": 20.28, "magnetic_order": "none", "formation_energy_with_spin_orbit_eV_per_atom": -0.464, "band_gap_with_spin_orbit_eV": 0.0, "states_at_fermi_level_with_spin_orbit_per_eV_per_atom": 0.5, "dimensions_of_bonding": 3, "is_polar": false, "nearest_neighbours_Å": {"Ni–Sn": 2.49, "Pd–Sn": 2.6, "Ca–Sn": 3.34}, "neighbours": {"Ca": "8 Sn (4 at 3.34 and 4 at 3.44 Å), 6 Ni (2 at 3.37 and 4 at 3.40 Å) and 2 Pd at 3.37 Å [1 more Sn at 3.91 Å]", "Ni1": "4 Sn at 2.60 Å, 4 Pd at 3.13 Å and 4 Ca at 3.37 Å", "Ni2": "5 Sn (1 at 2.49 and 4 at 2.57 Å) and 4 Ca at 3.40 Å", "Pd": "4 Sn at 2.60 Å, 4 Ni at 3.13 Å and 4 Ca at 3.37 Å", "Sn1 and Sn2": "4 Ni at 2.57 Å, 4 Sn at 3.13 Å and 4 Ca at 3.44 Å [distorted cuboctahedron]", "Sn3": "3 Ni (1 at 2.49 and 2 at 2.60 Å), 2 Pd at 2.60 Å and 4 Ca at 3.34 Å [1 more Ca at 3.91 Å]"}, "lowest_mixture_of_other_formulas": [{"formula": "Ni3Sn2", "space_group": "Pnma", "share_of_atoms": 0.5, "formation_energy_eV_per_atom": -0.215, "structure_is_from": "the Materials Project"}, {"formula": "Ca3PdSn3", "space_group": "C2/m", "share_of_atoms": 0.35, "formation_energy_eV_per_atom": -0.795, "structure_is_from": "Alexandria"}, {"formula": "CaPdSn", "space_group": "Pnma", "share_of_atoms": 0.15, "formation_energy_eV_per_atom": -0.843, "structure_is_from": "the Materials Project"}], "energy_above_that_mixture_meV_per_atom": 46}, "structure": {"cell": {"a": 4.428, "c": 10.343}, "sites": [["Ca", "2g", 0, 0.5, 0.2459], ["Ni", "1a", 0, 0, 0], ["Ni", "2g", 0, 0.5, 0.6264], ["Pd", "1b", 0.5, 0.5, 0], ["Sn", "1c", 0.5, 0.5, 0.5], ["Sn", "1d", 0, 0, 0.5], ["Sn", "2g", 0, 0.5, 0.8676]], "relaxed_in": "r²SCAN", "before_relaxation": {"source": "a calculated one from the Alexandria database", "space_group": "P-4m2", "cell": {"a": 4.442, "c": 10.578}, "sites": [["Ca", "2g", 0, 0.5, 0.2461], ["Ni", "1a", 0, 0, 0], ["Ni", "2g", 0, 0.5, 0.6285], ["Pd", "1b", 0.5, 0.5, 0], ["Sn", "1c", 0.5, 0.5, 0.5], ["Sn", "1d", 0, 0, 0.5], ["Sn", "2g", 0, 0.5, 0.8668]]}}, "notes_on_the_results": {"notes": ["The formation energy is relative to fcc Ca, ferromagnetic fcc Ni, fcc Pd (ferromagnetic in r²SCAN, unlike the real metal; the moments lower that metal by about 10 meV per Pd atom) and grey Sn.", "No lower state came from starting with parallel or opposed spins."]}, "run_times": {"relaxation_and_ground_state": ["The learned potential PET-OMat, first guess at the structure, which DFT may not use (10 atoms): 11 s on 4 vCPUs (AMD EPYC).", "r²SCAN single point, 9 runs (10 atoms): from 14 s (192 k-points, light settings) to 27 s (432 k-points) on 4 vCPUs (AMD EPYC), summing to 3.0 min.", "r²SCAN single point, 3 runs (20 atoms, spin-polarised, light settings): from 17 s (98 k-points) to 34 s (128 k-points) on 16 vCPUs (AMD EPYC), summing to 71 s.", "r²SCAN relaxation (10 atoms, 196 k-points, 6 steps): 13 s on 16 vCPUs (AMD EPYC).", "r²SCAN single point with band energies (10 atoms, 256 k-points, bands at 115 k-points): 17 s on 16 vCPUs (AMD EPYC).", "r²SCAN single point with density of states (10 atoms, 147 k-points, 1,176-point k-mesh for the density of states): 16 s on 16 vCPUs (AMD EPYC).", "r²SCAN+SOC single point with density of states (10 atoms, 147 k-points, 1,176-point k-mesh for the density of states): 47 s on 16 vCPUs (AMD EPYC).", "Together these used 56 vCPU-minutes."]}}